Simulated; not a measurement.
{"formula": "Ba3Au4", "space_group": "R-3", "property": "relaxed structure and formation energy", "method": {"name": "r²SCAN", "program": "our DFT code", "known_error": "On alloys and other crystals with few anions or none in our tests, it missed measured formation enthalpies by 0.05 eV per atom and volumes by 1.5% on average. Its competing phases and elements may have used any of our builds. Put on one zero, their energies agreed within 0.13 meV per atom in nine of ten, but about one magnetic run in fifty ended in another state."}, "notes": ["A learned potential took the relaxation's first steps, and DFT finished it. No distortion of lower symmetry was looked for, except any that an order of spins or orbitals brings, so the crystal may be unstable against one.", "The values with spin–orbit coupling rest on a further run, with no atom moved. All the others leave it out. In our tests on six compounds, our DFT code and VASP differed by 0.01 eV per atom on average in the coupling's effect on the formation energy.", "The hull is built from a list of measured and predicted phases of these elements, in the same method. Most of those were relaxed by a learned potential and then loosely by DFT, which in a few left the potential's cell as it was.", "In our tests the cohesive energies of 22 transition metals missed by 0.4 eV per atom on average, and a compound carries its elements' errors in proportion.", "The states at the Fermi level are averaged over about 0.1 eV.", "A label such as Au1 counts that element's sites, in the structure's order.", "The formation energy is relative to bcc Ba and fcc Au."], "structure": {"cell": {"a": 15.003, "c": 6.617}, "sites": [["Ba", "18f", 0.0445, 0.2074, 0.2394], ["Au", "3a", 0, 0, 0], ["Au", "3b", 0, 0, 0.5], ["Au", "18f", 0.0529, 0.4459, 0.3911]], "relaxed_in": "r²SCAN", "before_relaxation": {"source": "a calculated one, made by putting other elements into a structure from the Materials Project or the Crystallography Open Database and relaxing it with the learned potential PET-OMat", "space_group": "R-3", "cell": {"a": 15.187, "c": 6.742}, "sites": [["Ba", "18f", 0.0416, 0.2076, 0.2359], ["Au", "3a", 0, 0, 0], ["Au", "3b", 0, 0, 0.5], ["Au", "18f", 0.0561, 0.4473, 0.3856]]}}, "values": {"formation_energy_eV_per_atom": -0.777, "energy_above_hull_meV_per_atom": 24, "cohesive_energy_eV_per_atom": 3.61, "band_gap_eV": 0.0, "states_at_fermi_level_per_eV_per_atom": 0.62, "unenhanced_sommerfeld_coefficient_mJ_per_K2_per_mol_of_atoms": 1.46, "density_g_per_cm3": 9.27, "volume_Å3_per_atom": 30.71, "magnetic_order": "none", "formation_energy_with_spin_orbit_eV_per_atom": -0.75, "band_gap_with_spin_orbit_eV": 0.0, "states_at_fermi_level_with_spin_orbit_per_eV_per_atom": 0.62, "dimensions_of_bonding": 3, "is_polar": false, "nearest_neighbours_Å": {"Au–Au": 3.13, "Ba–Au": 3.21}, "neighbours": {"Ba": "9 Au at 3.21 to 3.70 Å and 1 Ba at 3.93 Å", "Au1": "6 Ba at 3.25 Å and 2 Au at 3.31 Å", "Au2": "2 Au at 3.31 Å and 6 Ba at 3.32 Å", "Au3": "3 Au (1 at 3.13 and 2 at 3.36 Å) and 7 Ba at 3.21 to 3.70 Å"}, "lowest_mixture_of_other_formulas": [{"formula": "Ba3Au5", "space_group": "Cmcm", "share_of_atoms": 0.571, "formation_energy_eV_per_atom": -0.81, "structure_is_by_analogy": true}, {"formula": "BaAu", "space_group": "Pnma", "share_of_atoms": 0.429, "formation_energy_eV_per_atom": -0.789, "structure_is_from": "the Materials Project"}], "energy_above_that_mixture_meV_per_atom": 24}, "notes_on_the_results": {"notes": ["Another structure of this formula, one built by analogy with a form of Ba₃PdAu₃, in space group Immm, lies 22 meV per atom below the crystal. That structure has a formation energy of −0.799 eV per atom and 31.9 Å³ per atom, and is listed with 7 atoms in its primitive cell. On its own mesh of k-points, that structure's gap is zero in r²SCAN.", "The relaxed crystal is itself among the listed phases, one built by analogy with a form of Ca₃Au₄.", "No lower state came from starting with parallel or opposed spins."]}, "run_times": {"relaxation_and_ground_state": ["The learned potential PET-MAD, first guess at the structure, which DFT may not use (14 atoms): 11 s on 4 vCPUs (Intel Xeon).", "Our DFT code, r²SCAN single point, 6 runs (spin-polarised): from 8 s (14 atoms, 28 k-points) to 22 s (14 atoms, 112 k-points, light settings) on 16 vCPUs (AMD EPYC), summing to 84 s.", "Our DFT code, r²SCAN single point, 5 runs (14 atoms): from 10 s (112 k-points, light settings) to 33 s (250 k-points) on 4 vCPUs, summing to 1.7 min.", "Our DFT code, r²SCAN single point (28 atoms, 54 k-points, spin-polarised, light settings): 3 s on one H100 GPU.", "Our DFT code, r²SCAN relaxation (14 atoms, 112 k-points, 5 steps): 22 s on 16 vCPUs (AMD EPYC).", "Our DFT code, r²SCAN single point with band energies (14 atoms, 128 k-points, bands at 106 k-points): 3 s on one H100 GPU.", "Our DFT code, r²SCAN single point with density of states (14 atoms, 54 k-points, 432-point k-mesh for the density of states): 15 s on 16 vCPUs (AMD EPYC).", "Our DFT code, r²SCAN+SOC single point with density of states (14 atoms, 54 k-points, 432-point k-mesh for the density of states): 81 s on 16 vCPUs (AMD EPYC).", "Together these used 61 vCPU-minutes and 6 s of an H100."]}}